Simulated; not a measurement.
{"reaction": "[Si(C₂H₄NO₂)(OH)₄]⁻ + C₂H₅NO₂ ⇌ [Si(C₂H₄NO₂)₂(OH)₃]⁻ + H₂O", "what": "Exchange of hydroxide, oxide or water for C₂H₅NO₂, to give Si(IV) with 2 × glycinate, at a net charge of −1", "ligand": {"name": "glycinate", "as_a_neutral_molecule": "C₂H₅NO₂", "SMILES_without_its_movable_protons,_and_with_its_donors_numbered": "[NH2:1]CC([O-:2])=[O:3]"}, "about": "An equilibrium in water at 25 °C and infinite dilution, of the sort that decides what wet etches, cleans and polishes dissolve and keep in solution. A complex here has one central atom, and is given in its lowest form found, with whatever number of bound waters that has. Ions and ligands are crossed to fill series, so many of these species would really precipitate, polymerise or react further, or form too slowly to be seen, and none of that is considered.", "series": ["Exchange of hydroxide, oxide or water for C₂H₅NO₂, to give M(IV) with 2 × glycinate, at a net charge of −1", "Exchange of hydroxide, oxide or water for L, with a charge of 0, to give Si(IV) with 2 × L, at a net charge of −1", "Exchange of hydroxide, oxide or water for C₂H₅NO₂, to give Si(IV) with n × glycinate, at a net charge of −1", "Exchange of hydroxide, oxide or water for C₂H₅NO₂, to give Si(IV) with 2 × glycinate, at a net charge of q"], "method": {"solvent": "There are two models of the water, both inside a continuum. The fuller one gives each solute 12 explicit outer waters, beyond any that are bound to its centre. The other has no outer waters. The continuum has no hydrogen bonds, and hydrates small or highly charged ions too weakly, so without outer waters a reaction that neutralises charge is often too favourable by many powers of ten.", "structures": "The learned potential OrbMol-v2, with a cheap continuum and corrections from DFT, searched the number of bound waters, the donors, the protons' places, the shape and the conformation. The lowest forms were then relaxed in B3LYP-D4 by PySCF, in C-PCM water with SMD's radii, with def2-SVP on H to F, def2-TZVP on heavier atoms (less the main groups' f functions), and diffuse functions on N, chalcogens and halogens. They were ranked by their free energy in ωB97M-V, the main method, less 8 kJ/mol for each bound water, which is our estimate of its gain from outer waters. The lowest was given outer waters, as were any close second and any likely form with one or two more bound waters, which may last only among outer ones. The lowest of those was then taken, by that method and the potential's vibrations, or by DFT's own where those were in doubt. It's used in every method. The model with no outer waters uses the form from which that cluster was begun, which needn't be its own lowest. Except under its clusters, a species is described below as it is with no outer waters.", "outer_waters": "The learned potential searched about 250 arrangements of the outer waters on that form, and B3LYP-D4 relaxed the whole of the likeliest cluster in which the solute keeps its protons and ligands. Its vibrations are from one-sided differences of DFT's forces, less the potential's estimate of their anharmonic error. A solute X has the chemical potential of X(H₂O)₁₂, less that of (H₂O)₁₂ at a twelfth of the liquid's concentration. One minimum so stands for the liquid's many arrangements. Bound waters may come off as it relaxes, which leaves more than 12 outer ones, and those further ones are subtracted at water's own chemical potential. The solute's conformation isn't searched again among the waters, so it may keep an inner hydrogen bond that they would really open. A free ligand, or an ion with only water's ligands, usually has the mean of two or three independent searches. Any CCSD(T) value with outer waters is ωB97M-V's, plus what CCSD(T) changes in the reaction without them, in which each proton is for this counted as H₃O⁺ less H₂O. There is none if a species has another form among the waters.", "free_energies": "All methods share the terms for nuclear motion: a rigid rotor with B3LYP-D4's unscaled harmonic vibrations, from differences of its forces, with Grimme's free-rotor entropy for modes under about 100 cm⁻¹. Small imaginary wavenumbers, which waters' nearly free turns often give, count as real. The terms include the spin's multiplicity and the symmetry number, which for a complex and its clusters is that of its donors on the nearest ideal polyhedron, halved if it's chiral and its ligand isn't. A linear complex has the whole molecule's, if that is larger. Other forms, conformers and orbital degeneracy aren't counted. Solutes are at 1 mol/L, and water is the pure liquid.", "energies": "Final energies are single points by PySCF, in the def2-TZVPD basis with density fitting, in SMD's continuum of water at 25 °C, with SMD18's radii for Br and I and at least 2 Å for each metal. Elements past Kr have def2's scalar-relativistic core potentials, and there is no other relativity, no spin–orbit coupling and no counterpoise correction. The second continuum is C-PCM, with 1.2 times the van der Waals radii (1.32 Å for H, and at least 2.4 Å for metals) and no surface tensions. The values in a vacuum are on the same structures. There most ions with two or more negative charges don't bind their last electrons, which only the basis holds in. CCSD(T) is a composite estimate of its basis limit in a vacuum, with ωB97M-V's solvation energy added: Hartree–Fock in quadruple zeta, MP2's correlation extrapolated from triple and quadruple zeta (both by PySCF), and Psi4's DLPNO-CCSD(T) less its local MP2 in triple zeta, with its normal cut-offs, but for a tight one on pairs and looser ones on triples. The bases are jun-cc-pV(n+d)Z for H, B to F and Al to Cl, cc-pwCVnZ for the d block, and aug-cc-pwCVnZ less its highest diffuse shell for the heavier p block, with core potentials from Cu on. The d block's outer cores and the heavier p block's d shells are correlated, and other cores are frozen. On 14 small reactions of ours, the local approximation was 0.014 eV (0.6% of their mean size) from canonical CCSD(T) on average, and at most 0.04 eV (3%), and bound every complex a little too weakly.", "water": "With outer waters, a water molecule's chemical potential is the step from (H₂O)₁₂ to (H₂O)₁₃, by the means of about 16 searches of each. Without them, it's that of one molecule in the continuum, at 55.34 mol/L.", "properties": "Charges, spins and Wiberg's bond orders are of ωB97M-V's orbitals in SMD, in intrinsic atomic orbitals that are built on the free atoms' Hartree–Fock orbitals. The frontier levels are that calculation's too, where the lowest empty one is often a diffuse state, and the dipole is about the centre of mass.", "tests": "Of 464 species that were searched again with twice the starts, 13 came out over 14 kJ/mol lower with outer waters, which is 2.5 powers of ten in a constant, and 13 as much higher. The largest fall was 25 kJ/mol. Of 925 searches of outer waters on ions that had several, 1 ended over 25 kJ/mol above their middle one, or the lower of two. Such a stray is left out, but wouldn't be noticed in a complex with a ligand, which nearly always has only one. In 189 reactions with no outer waters, ωB97M-V/def2-QZVPPD was 2.9 kJ/mol from the main method on average (4.2% of their free energies' mean size). In 189 reactions with no outer waters, ωB97M-V by Psi4 was 0.9 kJ/mol from the main method on average (1.3% of their free energies' mean size).", "runs": "The runs below include those on rival forms, whose warnings needn't apply to the forms that are used."}, "results": [{"model": "with 12 outer waters", "equation": "[Si(C₂H₄NO₂)(OH)₄]⁻ + C₂H₅NO₂ ⇌ [Si(C₂H₄NO₂)₂(OH)₃]⁻ + H₂O", "known_error": "We found too few measured constants of this sort to check it. As a rough guide, this is the check of our binding constants. Against 553 binding constants that were measured, or follow from measured constants, ωB97M-V's values with 12 outer waters were 2.5 powers of ten off on average (50% of their mean size), with a mean error of +1.8.", "scatter": "Independent searches of one solute's outer waters scatter by about 6 kJ/mol, which here is a standard deviation of about 1.5 in the value.", "log₁₀ K of exchange": {"ωB97M-V": -4.8, "PBE0-D3(BJ)": -5.2, "r²SCAN-D4": -6.1, "CCSD(T)": -4.7}, "agreement": "The 4 methods agree in sign, and span 1.4, or 29% of ωB97M-V's value. They share the structures and the model of the water, whose errors aren't in that spread."}, {"model": "with no outer waters", "equation": "[Si(C₂H₄NO₂)(OH)₄]⁻ + C₂H₅NO₂ ⇌ [Si(C₂H₄NO₂)₂(OH)₃]⁻ + H₂O", "known_error": "We found too few measured constants of this sort to check it. As a rough guide, this is the check of our binding constants. Against 553 binding constants that were measured, or follow from measured constants, ωB97M-V's values with no outer waters were 9.3 powers of ten off on average (185% of their mean size), with a mean error of +9.3.", "log₁₀ K of exchange": {"ωB97M-V": -4.4, "PBE0-D3(BJ)": -3.4, "r²SCAN-D4": -4.2, "LC-ωPBE-D3(BJ)": -3.7, "CCSD(T)": -4.3}, "agreement": "The 5 methods agree in sign, and span 1.0, or 23% of ωB97M-V's value. They share the structures and the model of the water, whose errors aren't in that spread.", "in_another_continuum": {"ωB97M-V in C-PCM": -2.9}}], "free_energy's_parts_kJ_per_mol": {"ωB97M-V energy in a vacuum": -109.3, "ωB97M-V SMD solvation": 112.9, "B3LYP-D4 nuclear motion, with spin and symmetry": 21.7, "total with no outer waters": 25.2, "ωB97M-V change to the model with outer waters": 2.3, "total with 12 outer waters": 27.5}, "species": [{"species": "[Si(C₂H₄NO₂)(OH)₄]⁻", "spin": "singlet", "coordination_number": 5, "shape": "trigonal bipyramidal", "opposite_each_other": ["OH and amine N of C₂H₄NO₂"], "bonds_to_the_centre": [{"donor": "amine N of C₂H₄NO₂", "B3LYP-D4_lengths_Å": [2.066], "ωB97M-V_bond_orders": [0.36]}, {"donor": "OH", "B3LYP-D4_lengths_Å": [1.659, 1.678, 1.684, 1.73], "ωB97M-V_bond_orders": [0.73, 0.69, 0.68, 0.62]}], "ωB97M-V_charges_e": {"Si": 1.86, "C₂H₄NO₂": -0.65, "OH, on average": -0.55}, "most_positive_proton": {"on": "O", "ωB97M-V_charge_e": 0.406, "B3LYP-D4_bond_length_Å": 0.968}, "ωB97M-V_levels_eV": {"highest filled": -9.844, "lowest empty": 0.777}, "ωB97M-V_dipole_D": 10.86, "ωB97M-V_SMD_solvation_energy_kJ_per_mol": -297.3, "CCSD_T1_diagnostic": 0.0138, "B3LYP-D4_zero_point_energy_kJ_per_mol": 338.2, "symmetry_number": 3, "searched": {"relaxations by the learned potential": 704, "constitutions ranked by DFT": 44, "forms that DFT began to relax": 17}, "its_clusters_with_outer_waters": [{"hydrogen_bonds_given_to_the_outer_waters": 3, "hydrogen_bonds_taken_from_them": 7, "ωB97M-V_charge_on_them_e": -0.34, "B3LYP-D4_bonds_to_the_centre_Å": {"amine N of C₂H₄NO₂": [2.045], "OH": [1.667, 1.68, 1.687, 1.724]}, "ωB97M-V_chemical_potential_less_that_with_no_outer_waters_kJ_per_mol": 2.7}]}, {"species": "C₂H₅NO₂", "spin": "singlet", "the_ligands'_movable_protons_are_on": {"amine N": 1}, "most_positive_proton": {"on": "N", "ωB97M-V_charge_e": 0.39, "B3LYP-D4_bond_length_Å": 1.029}, "ωB97M-V_most_negative_donor's_charge_e": -0.76, "ωB97M-V_levels_eV": {"highest filled": -9.966, "lowest empty": 1.012}, "ωB97M-V_dipole_D": 15.44, "ωB97M-V_SMD_solvation_energy_kJ_per_mol": -195.6, "CCSD_T1_diagnostic": 0.016, "B3LYP-D4_zero_point_energy_kJ_per_mol": 213.5, "symmetry_number": 1, "searched": {"relaxations by the learned potential": 264, "constitutions ranked by DFT": 4, "forms that DFT began to relax": 11}, "its_clusters_with_outer_waters": [{"hydrogen_bonds_given_to_the_outer_waters": 3, "hydrogen_bonds_taken_from_them": 3, "ωB97M-V_charge_on_them_e": -0.06, "ωB97M-V_chemical_potential_less_that_with_no_outer_waters_kJ_per_mol": -8.4}, {"hydrogen_bonds_given_to_the_outer_waters": 2, "hydrogen_bonds_taken_from_them": 3, "ωB97M-V_charge_on_them_e": -0.11, "ωB97M-V_chemical_potential_less_that_with_no_outer_waters_kJ_per_mol": -5.4}, {"hydrogen_bonds_given_to_the_outer_waters": 3, "hydrogen_bonds_taken_from_them": 5, "ωB97M-V_charge_on_them_e": -0.12, "ωB97M-V_chemical_potential_less_that_with_no_outer_waters_kJ_per_mol": -6.4}]}, {"species": "[Si(C₂H₄NO₂)₂(OH)₃]⁻", "spin": "singlet", "coordination_number": 5, "shape": "trigonal bipyramidal", "opposite_each_other": ["amine N of C₂H₄NO₂ and amine N of C₂H₄NO₂"], "bonds_to_the_centre": [{"donor": "amine N of C₂H₄NO₂", "B3LYP-D4_lengths_Å": [1.977, 1.998], "ωB97M-V_bond_orders": [0.43, 0.43]}, {"donor": "OH", "B3LYP-D4_lengths_Å": [1.643, 1.645, 1.663], "ωB97M-V_bond_orders": [0.76, 0.75, 0.71]}], "ωB97M-V_charges_e": {"Si": 1.83, "C₂H₄NO₂, on average": -0.59, "OH, on average": -0.55}, "most_positive_proton": {"on": "O", "ωB97M-V_charge_e": 0.414, "B3LYP-D4_bond_length_Å": 0.967}, "ωB97M-V_levels_eV": {"highest filled": -9.897, "lowest empty": 0.776}, "ωB97M-V_dipole_D": 12.48, "ωB97M-V_SMD_solvation_energy_kJ_per_mol": -349.3, "CCSD_T1_diagnostic": 0.0147, "B3LYP-D4_zero_point_energy_kJ_per_mol": 490.2, "symmetry_number": 6, "searched": {"relaxations by the learned potential": 264, "constitutions ranked by DFT": 22, "forms that DFT began to relax": 9}, "B3LYP-D4_harmonic_wavenumbers_cm⁻¹": "28 47 54 64 113 123 175 181 193 228 250 256 267 306 329 345 357 422 442 475 524 531 595 598 640 647 718 758 765 828 832 852 901 906 923 936 989 991 1066 1074 1190 1194 1197 1205 1229 1239 1335 1336 1368 1371 1412 1414 1453 1454 1565 1568 1599 1600 3086 3087 3140 3143 3146 3153 3443 3456 3501 3511 3835", "B3LYP-D4_atoms_Å": "Si 0.000 0.000 0.000; N 0.100 1.227 1.574; C -0.259 0.741 2.935; C 0.864 -0.007 3.662; O 1.910 -0.308 3.012; O 0.655 -0.271 4.868; H -0.537 2.003 1.361; H 1.031 1.658 1.620; H -1.130 0.076 2.852; H -0.553 1.597 3.559; N -0.048 -1.183 -1.584; C -0.935 -0.911 -2.744; C -2.382 -1.390 -2.568; O -3.099 -1.361 -3.593; O -2.756 -1.772 -1.418; H -0.210 -2.144 -1.262; H 0.916 -1.190 -1.929; H -0.946 0.171 -2.936; H -0.525 -1.402 -3.638; O 0.393 1.239 -1.037; O -1.573 -0.273 0.387; O 1.211 -0.960 0.565; H 1.569 -0.731 1.468; H 0.486 2.145 -0.712; H -2.070 -0.887 -0.224", "its_clusters_with_outer_waters": [{"hydrogen_bonds_given_to_the_outer_waters": 3, "hydrogen_bonds_taken_from_them": 9, "ωB97M-V_charge_on_them_e": -0.45, "B3LYP-D4_bonds_to_the_centre_Å": {"amine N of C₂H₄NO₂": [1.961, 2.021], "OH": [1.651, 1.652, 1.655]}, "ωB97M-V_chemical_potential_less_that_with_no_outer_waters_kJ_per_mol": -10.8}], "the_first_cluster's_B3LYP-D4_atoms_Å": "Si 0.000 0.000 0.000; N -0.170 0.921 1.791; C -0.714 0.211 2.970; C 0.118 -0.981 3.432; O 1.294 -1.114 2.975; O -0.409 -1.743 4.278; H -0.759 1.750 1.652; H 0.750 1.305 2.029; H -1.732 -0.124 2.742; H -0.777 0.908 3.821; N 0.194 -0.850 -1.756; C -0.845 -0.629 -2.787; C -2.112 -1.454 -2.593; O -3.064 -1.204 -3.388; O -2.148 -2.316 -1.675; H 0.322 -1.860 -1.627; H 1.092 -0.526 -2.165; H -1.114 0.435 -2.804; H -0.441 -0.879 -3.780; O -0.133 1.471 -0.747; O -1.347 -0.871 0.392; O 1.494 -0.581 0.401; H 1.589 -0.751 1.379; H -0.793 2.113 -0.377; H -1.639 -1.545 -0.273; O -3.076 1.027 -5.004; H -3.853 0.908 -5.569; H -3.048 0.213 -4.448; O -3.658 0.658 0.591; H -2.871 0.071 0.529; H -4.132 0.536 -0.267; O -4.923 0.358 -1.857; H -4.957 1.219 -2.302; H -4.329 -0.182 -2.418; O -5.351 -2.734 -3.606; H -4.525 -2.193 -3.555; H -6.061 -2.086 -3.731; O -2.089 2.888 0.457; H -2.474 3.646 -0.009; H -2.793 2.189 0.481; O 3.886 0.256 -0.661; H 4.070 1.149 -0.334; H 3.046 -0.011 -0.217; O -4.887 -0.581 2.821; H -4.439 -0.146 2.064; H -4.173 -0.888 3.422; O -3.085 -1.577 4.760; H -2.107 -1.608 4.594; H -3.185 -1.013 5.541; O 2.749 -3.300 3.729; H 2.213 -3.795 4.367; H 2.189 -2.520 3.488; O 2.576 0.200 -3.123; H 2.106 1.063 -3.181; H 3.133 0.276 -2.315; O -4.663 -3.231 -0.874; H -3.755 -2.924 -1.094; H -5.118 -3.146 -1.737; O 0.977 2.480 -3.046; H 0.566 2.164 -2.207; H 1.445 3.294 -2.807"}], "run_times": ["a search by a learned potential (OrbMol-v2, with a cheap continuum), with single points by B3LYP-D4 in C-PCM water in PySCF, 5 runs (3 to 21 atoms): 18 to 178 s each on 8 vCPUs (AMD EPYC, Intel Xeon).", "relaxation of the likeliest forms by B3LYP-D4 in C-PCM water, in PySCF, 3 runs (18 to 25 atoms): 360 to 622 s each on 8 vCPUs (AMD EPYC).", "a search by a learned potential (OrbMol-v2, with a cheap continuum), with single points and forces by B3LYP-D4 in C-PCM water in PySCF, 2 runs (21 atoms): 372 to 469 s each on 8 vCPUs (AMD EPYC).", "relaxation of the likeliest forms by B3LYP-D4 in C-PCM water, in PySCF, 3 runs (3 to 10 atoms): 17 to 198 s each on 4 vCPUs (AMD EPYC).", "vibrations by B3LYP-D4 in C-PCM water, in PySCF, 2 runs (3 to 10 atoms): 5 to 87 s each on 4 vCPUs (AMD EPYC).", "def2-TZVPD single points in PySCF, in four functionals in SMD water, and in ωB97M-V also in C-PCM and a vacuum, 5 runs (3 to 18 atoms): 11 to 435 s each on 4 vCPUs (AMD EPYC, Intel Xeon).", "vibrations by B3LYP-D4 in C-PCM water, in PySCF, 2 runs (18 to 25 atoms): 206 to 833 s each on 16 vCPUs (AMD EPYC, Intel Xeon).", "a search for forms with more bound waters by a learned potential (OrbMol-v2, with a cheap continuum), with single points by B3LYP-D4 in C-PCM water in PySCF, 2 runs (21 to 28 atoms): 47 to 91 s each on 8 vCPUs (AMD EPYC).", "a search of outer waters by a learned potential (OrbMol-v2, with a cheap continuum), 5 runs (46 to 61 atoms): 730 to 1,902 s each on 32 vCPUs (AMD EPYC).", "relaxation with outer waters by B3LYP-D4 in C-PCM water, in PySCF, 4 runs (46 to 54 atoms): 357 to 766 s each on 16 vCPUs (AMD EPYC).", "vibrations with outer waters by B3LYP-D4 in C-PCM water, in PySCF, 8 runs (46 to 61 atoms): 1,447 to 2,998 s each on 32 vCPUs (AMD EPYC, Intel Xeon).", "def2-TZVPD single points in PySCF, in three functionals in SMD water, 2 runs (54 to 61 atoms): 627 to 1,089 s each on 32 vCPUs (AMD EPYC, Intel Xeon).", "def2-TZVPD single points in PySCF, in three functionals in SMD water, 3 runs (46 atoms): 569 to 579 s each on 16 vCPUs (AMD EPYC).", "a search by a learned potential (OrbMol-v2, with a cheap continuum), with single points and forces by B3LYP-D4 in C-PCM water in PySCF (28 atoms): 708 s on 16 vCPUs (AMD EPYC).", "def2-TZVPD single points in PySCF, in four functionals in SMD water, and in ωB97M-V also in C-PCM and a vacuum, 4 runs (25 atoms): 512 to 648 s each on 8 vCPUs (AMD EPYC, Intel Xeon).", "relaxation with outer waters by B3LYP-D4 in C-PCM water, in PySCF (61 atoms): 1,386 s on 32 vCPUs (AMD EPYC)."]}